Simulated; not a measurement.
{"molecule": "Mo(SiMe3)F5", "what": "How pentafluoro(trimethylsilyl)molybdenum ionises, takes up an electron and breaks into ions, in the gas", "formula": "C3H9F5MoSi", "ligands": {"SiMe3": "trimethylsilyl"}, "about": "Each species is calculated as one molecule in vacuum, in its lowest form found. Molecules are chosen to fill series, and some have never been made.", "series": ["The ions of MoF5X, in the gas", "Ions by the loss of X from MoF5X, in the gas", "Ions by the loss of F from MoF5X, in the gas"], "method": {"program": "PySCF 2.15.1, with density fitting. Our own code converges most of its orbitals, by direct minimisation, moves the atoms, and does some of its sums in a faster order.", "structures": "Relaxed in ωB97X-D3(BJ) and def2-TZVP (def2-SVP on C and H past 12 atoms), with core potentials beyond Kr, and with diffuse s and p functions for an anion. Differences of its forces gave the harmonic vibrations. Hirshfeld's charges and spins rest on spherical, spin-restricted Hartree–Fock atoms in their ground configurations, with fractional fillings.", "search": "A neutral's shapes, conformers and spins were searched with the learned potential OrbMol-v2, and then with DFT. Each ion was relaxed in its likely spins, first in def2-SVP, from the neutral's structure, from forms that the potential proposed and, with up to 8 atoms, from stretched and bent ones. It's the lowest form that any start reached, even if its bonds changed. Other isomers weren't searched for, and may lie lower.", "energies": "Differences of single points on those structures, with all electrons and scalar relativity (X2C), in x2c-TZVPPall with diffuse s, p and d functions (on H, x2c-TZVPall with a diffuse s). Each electronic state is the lowest found in ωB97X-D3(BJ), and the other methods start from it. Open shells are unrestricted, and so is a singlet where that was found to lower it. The main method is ωB97M-V, whose VV10 term is added after convergence, and B2GP-PLYP is a double hybrid. Each species has the spin that is lowest in ωB97M-V, unless all three other functionals put another lower. PBE0, and r²SCAN more so, tend to spread a hole or an extra electron too widely, which makes such ions too stable. An anion counts only if it holds its electron, in ωB97M-V and at its own structure, since the energy of one that doesn't depends on the basis.", "shared_terms": "Every method's value includes the same spin–orbit shift, from two-component X2C with Boettger's screening, in a split-valence basis, with 30% exact and 70% non-collinear Slater exchange, whose spin part is scaled where a transition metal's spin would otherwise change. In tests that scaling itself lowered a state by up to 0.14 eV (2% of an ionisation energy), and which states had it isn't recorded. The shift can also miss much of a degenerate level's lowering, which matters most in small radicals of heavy metals. Adiabatic values and thresholds are for 0 K, with the same unscaled zero-point energies. Vertical ones have none. An affinity is positive where the anion lies below the neutral.", "neutrals_whose_search_was_refined_in_PBE0-D3(BJ)_in_dft": ["Mo(SiMe3)F5", "MoF5", "SiMe3"]}, "checks_against_measurements": ["On 24 measured vertical ionisation energies of transition metals' compounds (d⁰ and d¹⁰ halides and oxides, metallocenes and two carbonyls), ωB97M-V is off by a mean of 0.22 eV (2.3%), which passes the limit of 5% that was set beforehand, as do its trends. It had no case like this one, so this counts as unchecked.", "On 23 measured adiabatic ionisation energies of transition metals' compounds (small oxides, carbonyls, Cp compounds and three monofluorides), ωB97M-V is off by a mean of 0.22 eV (2.9%), which passes the limit of 5% that was set beforehand, as do its trends. It had no case like this one, so this counts as unchecked.", "On 36 measured adiabatic electron affinities of transition metals' compounds (mostly oxides and carbonyls, with only two halides), ωB97M-V is off by a mean of 0.20 eV (9.8%), which passes the limit of 12% that was set beforehand, as do its trends. It had no case like this one, so this counts as unchecked.", "On 14 measured vertical detachment energies (two thirds of them of metal halides' closed-shell anions), ωB97M-V is off by a mean of 0.13 eV (2.7%), but that is too few to judge. It gave no value for 1 more. Its mean signed error is -2.0%, and its largest is 0.22 eV. Its differences between related molecules are 17% off, and 5 of the 5 that are clearly not zero have the right sign. The other methods' mean errors are PBE0-D3(BJ) 11.1% on 14, r²SCAN-D4 15.0% on 14, B2GP-PLYP-D3(BJ) 5.4% on 14, CCSD(T) 1.2% on 14.", "On 16 measured thresholds of dissociative ionisation (of halomethanes, three hydrides and three carbonyls), ωB97M-V is off by a mean of 0.25 eV (2.1%), which passes the limit of 3% that was set beforehand, as do its trends. It had no case like this one, so this counts as unchecked.", "Vertical affinities and the other thresholds have no check of their own."], "check_of_the_search": "120 of these molecules, of up to 25 atoms, were drawn at random and calculated again from other starts, with twice the search. Of 63 main-group ones, 59 kept their ionisation energies and adiabatic affinity within 0.05 eV (about 0.5% of an ionisation energy), and in 1 a value changed by over 0.2 eV or only one search found the ion. Of 57 with a transition metal, 54 kept their ionisation energies and adiabatic affinity within 0.05 eV (about 0.5% of an ionisation energy), and in none a value changed by over 0.2 eV or only one search found the ion.", "check_in_a_second_code": "Psi4 1.11 repeated ωB97M-V's single points for 56 small molecules drawn at random, from its own first guess and with no search for the electronic state. Of 99 adiabatic ionisation energies and affinities, 88 agree within 0.02 eV (about 0.2% of an ionisation energy, or 1% of an affinity), and 9 differ by over 0.1 eV. In 8 of those Psi4's total energies are the higher, as they would be if it stopped in a higher state. The median difference is 0.3 meV. ", "doubts": ["Some of these results are doubtful; see the notes after them."], "ionisation": {"vertical_ionisation_energy": {"eV": {"ωB97M-V": 9.7, "PBE0-D3(BJ)": 9.5, "r²SCAN-D4": 9.19, "B2GP-PLYP-D3(BJ)": 9.6}, "agreement": "They agree on its sign, and span 0.51 eV (5% of ωB97M-V's).", "of_which_eV": {"spin–orbit": 0.0}}, "adiabatic_ionisation_energy": {"the_ion_is": "rearranged", "eV": {"ωB97M-V": 6.23, "PBE0-D3(BJ)": 6.29, "r²SCAN-D4": 6.43, "B2GP-PLYP-D3(BJ)": 6.27}, "agreement": "They agree on its sign, and span 0.20 eV (3% of ωB97M-V's).", "of_which_eV": {"zero-point": 0.0, "spin–orbit": 0.0}}, "the_ion's_relaxation_from_the_neutral's_structure_in_ωB97M-V_eV": -3.47, "the_orbital_that_is_emptied_in_ωB97M-V": {"percent_on": {"Mo 4d": 44, "F 2p": 20, "Si 3p": 16, "C 2p": 8, "beyond the free atoms' filled and partly filled shells": 6}, "rms_radius_Å": 1.8, "without_that_electron_it_is_a": "doublet"}, "notes": ["Mo(SiMe3)F5⁺ has 1 new Si–F contact at a bonding distance (1.79 Å).", "A spectrum is unlikely to show the adiabatic value, since that form is so unlike the neutral, and a barrier may lie between them."]}, "attachment": {"vertical_electron_affinity": {"eV": {"ωB97M-V": 2.41, "PBE0-D3(BJ)": 2.35, "r²SCAN-D4": 2.03, "B2GP-PLYP-D3(BJ)": 2.34}, "agreement": "They agree on its sign, and span 0.38 eV (16% of ωB97M-V's).", "of_which_eV": {"spin–orbit": 0.0}}, "adiabatic_electron_affinity": {"the_ion_is": "loosely held pieces", "eV": {"ωB97M-V": 3.87, "PBE0-D3(BJ)": 3.52, "r²SCAN-D4": 3.13, "B2GP-PLYP-D3(BJ)": 3.58}, "agreement": "They agree on its sign, and span 0.74 eV (19% of ωB97M-V's).", "of_which_eV": {"zero-point": 0.08}}, "anion's_vertical_detachment_energy": {"the_ion_is": "loosely held pieces", "eV": {"ωB97M-V": 3.57, "PBE0-D3(BJ)": 3.4, "r²SCAN-D4": 3.22, "B2GP-PLYP-D3(BJ)": 3.4}, "agreement": "They agree on its sign, and span 0.35 eV (10% of ωB97M-V's)."}, "the_ion's_relaxation_from_the_neutral's_structure_in_ωB97M-V_eV": -1.38, "the_extra_electron's_orbital_in_the_relaxed_anion_in_ωB97M-V": {"percent_on": {"Mo 4d": 74, "Mo 5s": 18, "F 2p": 6}, "rms_radius_Å": 1.4, "without_that_electron_it_is_a": "triplet"}, "notes": ["Mo(SiMe3)F5⁻ has 1 stretched or broken Mo–Si bond (4.71 Å), 1 stretched or broken Mo–F bond (6.30 Å) and 1 new Si–F contact at a bonding distance (1.64 Å). Without the long bonds, its pieces are MoF4 (Hirshfeld charge -0.84) and C3H9FSi (Hirshfeld charge -0.16).", "A spectrum is unlikely to show the adiabatic value, since that form is so unlike the neutral, and a barrier may lie between them.", "In the search's def2-SVP, the lowest form with the neutral's bonds is a doublet 0.3 eV higher, which may not be a minimum."]}, "breaking": {"a_threshold_is": "The least energy that an electron has to bring, for two parts at rest in their lowest forms. An ion can appear later than that, since no barrier or rate of breaking is calculated, and attachment happens only at the molecule's resonances, which aren't calculated either. A negative threshold means that the step gives out energy. To break a bond into neutrals or an ion pair, an electron usually has to excite the molecule first, which can take several eV more than the energy given. Only the breaks that are listed were calculated, and another, such as one within a ligand or the loss of H2 or HX, may need less.", "breaks": [{"parts": [{"species": "MoF5", "name": "molybdenum pentafluoride", "spins": {"MoF5": "doublet", "MoF5⁺": "singlet", "MoF5⁻": "triplet"}, "in_ωB97M-V_eV": {"adiabatic ionisation energy": 10.23, "adiabatic electron affinity": 3.35}}, {"species": "SiMe3", "name": "trimethylsilyl radical", "spins": {"SiMe3": "doublet", "SiMe3⁺": "singlet", "SiMe3⁻": "singlet"}, "in_ωB97M-V_eV": {"adiabatic ionisation energy": 6.05, "adiabatic electron affinity": 0.92}}], "thresholds": [{"bond dissociation energy at 0 K": "Mo(SiMe3)F5 → MoF5 + SiMe3", "eV": {"ωB97M-V": 1.58, "PBE0-D3(BJ)": 1.4, "r²SCAN-D4": 1.52, "B2GP-PLYP-D3(BJ)": 1.55}, "agreement": "They agree on its sign, and span 0.18 eV (11% of ωB97M-V's).", "of_which_eV": {"zero-point": -0.09, "spin–orbit": -0.01}}, {"dissociative ionisation": "e⁻ + Mo(SiMe3)F5 → MoF5⁺ + SiMe3 + 2 e⁻", "eV": {"ωB97M-V": 11.81, "PBE0-D3(BJ)": 11.47, "r²SCAN-D4": 11.2, "B2GP-PLYP-D3(BJ)": 11.52}, "agreement": "They agree on its sign, and span 0.61 eV (5% of ωB97M-V's).", "of_which_eV": {"zero-point": -0.03, "spin–orbit": 0.0}, "dissociation_energy_of_Mo(SiMe3)F5⁺_into_these_in_ωB97M-V_eV": 5.58}, {"dissociative ionisation": "e⁻ + Mo(SiMe3)F5 → MoF5 + SiMe3⁺ + 2 e⁻", "eV": {"ωB97M-V": 7.62, "PBE0-D3(BJ)": 7.64, "r²SCAN-D4": 7.82, "B2GP-PLYP-D3(BJ)": 7.71}, "agreement": "They agree on its sign, and span 0.20 eV (3% of ωB97M-V's).", "of_which_eV": {"zero-point": -0.1, "spin–orbit": -0.01}, "dissociation_energy_of_Mo(SiMe3)F5⁺_into_these_in_ωB97M-V_eV": 1.39}, {"dissociative attachment": "e⁻ + Mo(SiMe3)F5 → MoF5⁻ + SiMe3", "eV": {"ωB97M-V": -1.77, "PBE0-D3(BJ)": -1.76, "r²SCAN-D4": -1.36, "B2GP-PLYP-D3(BJ)": -1.7}, "agreement": "They agree on its sign, and span 0.41 eV (23% of ωB97M-V's).", "of_which_eV": {"zero-point": -0.12, "spin–orbit": 0.0}, "dissociation_energy_of_Mo(SiMe3)F5⁻_into_these_in_ωB97M-V_eV": 2.1}, {"dissociative attachment": "e⁻ + Mo(SiMe3)F5 → MoF5 + SiMe3⁻", "eV": {"ωB97M-V": 0.65, "PBE0-D3(BJ)": 0.69, "r²SCAN-D4": 0.84, "B2GP-PLYP-D3(BJ)": 0.77}, "agreement": "They agree on its sign, and span 0.19 eV (29% of ωB97M-V's).", "of_which_eV": {"zero-point": -0.14, "spin–orbit": -0.01}, "dissociation_energy_of_Mo(SiMe3)F5⁻_into_these_in_ωB97M-V_eV": 4.53}, {"ion pair": "e⁻ + Mo(SiMe3)F5 → MoF5⁻ + SiMe3⁺ + e⁻", "eV": {"ωB97M-V": 4.28, "PBE0-D3(BJ)": 4.47, "r²SCAN-D4": 4.94, "B2GP-PLYP-D3(BJ)": 4.46}, "agreement": "They agree on its sign, and span 0.66 eV (15% of ωB97M-V's).", "of_which_eV": {"zero-point": -0.14, "spin–orbit": 0.0}}]}, {"parts": [{"species": "Mo(SiMe3)F4", "name": "tetrafluoro(trimethylsilyl)molybdenum", "spins": {"Mo(SiMe3)F4": "doublet", "Mo(SiMe3)F4⁺": "triplet", "Mo(SiMe3)F4⁻": "triplet"}, "in_ωB97M-V_eV": {"adiabatic ionisation energy, to Mo(SiMe3)F4⁺ (rearranged)": 6.69, "adiabatic electron affinity": 2.95}, "notes": ["Mo(SiMe3)F4⁺ has 1 new Si–F contact at a bonding distance (1.81 Å).", "In the search's def2-SVP, the lowest form with the neutral's bonds is a singlet 1.5 eV higher, which may not be a minimum."]}, {"species": "F", "name": "fluorine atom", "spins": {"F": "doublet", "F⁺": "triplet", "F⁻": "singlet"}, "in_ωB97M-V_eV": {"adiabatic ionisation energy": 17.43, "adiabatic electron affinity": 3.34}}], "thresholds": [{"bond dissociation energy at 0 K": "Mo(SiMe3)F5 → Mo(SiMe3)F4 + F", "eV": {"ωB97M-V": 3.63, "PBE0-D3(BJ)": 3.56, "r²SCAN-D4": 3.98, "B2GP-PLYP-D3(BJ)": 3.61}, "agreement": "They agree on its sign, and span 0.42 eV (12% of ωB97M-V's).", "of_which_eV": {"zero-point": -0.09, "spin–orbit": 0.0}}, {"dissociative ionisation": "e⁻ + Mo(SiMe3)F5 → Mo(SiMe3)F4⁺ (rearranged) + F + 2 e⁻", "eV": {"ωB97M-V": 10.32, "PBE0-D3(BJ)": 10.38, "r²SCAN-D4": 10.94, "B2GP-PLYP-D3(BJ)": 10.45}, "agreement": "They agree on its sign, and span 0.62 eV (6% of ωB97M-V's).", "of_which_eV": {"zero-point": -0.08, "spin–orbit": 0.0}, "dissociation_energy_of_Mo(SiMe3)F5⁺_into_these_in_ωB97M-V_eV": 4.09}, {"dissociative ionisation": "e⁻ + Mo(SiMe3)F5 → Mo(SiMe3)F4 + F⁺ + 2 e⁻", "eV": {"ωB97M-V": 21.06, "PBE0-D3(BJ)": 20.99, "r²SCAN-D4": 21.5, "B2GP-PLYP-D3(BJ)": 20.98}, "agreement": "They agree on its sign, and span 0.52 eV (2% of ωB97M-V's).", "of_which_eV": {"zero-point": -0.09, "spin–orbit": 0.0}, "dissociation_energy_of_Mo(SiMe3)F5⁺_into_these_in_ωB97M-V_eV": 14.83}, {"dissociative attachment": "e⁻ + Mo(SiMe3)F5 → Mo(SiMe3)F4⁻ + F", "eV": {"ωB97M-V": 0.68, "PBE0-D3(BJ)": 0.73, "r²SCAN-D4": 1.29, "B2GP-PLYP-D3(BJ)": 0.72}, "agreement": "They agree on its sign, and span 0.61 eV (90% of ωB97M-V's).", "of_which_eV": {"zero-point": -0.14, "spin–orbit": 0.0}, "dissociation_energy_of_Mo(SiMe3)F5⁻_into_these_in_ωB97M-V_eV": 4.55}, {"dissociative attachment": "e⁻ + Mo(SiMe3)F5 → Mo(SiMe3)F4 + F⁻", "eV": {"ωB97M-V": 0.29, "PBE0-D3(BJ)": 0.34, "r²SCAN-D4": 0.69, "B2GP-PLYP-D3(BJ)": 0.25}, "agreement": "They agree on its sign, and span 0.44 eV (152% of ωB97M-V's).", "of_which_eV": {"zero-point": -0.09, "spin–orbit": 0.0}, "dissociation_energy_of_Mo(SiMe3)F5⁻_into_these_in_ωB97M-V_eV": 4.17}, {"ion pair": "e⁻ + Mo(SiMe3)F5 → Mo(SiMe3)F4⁺ (rearranged) + F⁻ + e⁻", "eV": {"ωB97M-V": 6.98, "PBE0-D3(BJ)": 7.16, "r²SCAN-D4": 7.65, "B2GP-PLYP-D3(BJ)": 7.1}, "agreement": "They agree on its sign, and span 0.67 eV (10% of ωB97M-V's).", "of_which_eV": {"zero-point": -0.08, "spin–orbit": 0.0}}]}], "notes": ["In ωB97M-V the lowest dissociative ionisation here is e⁻ + Mo(SiMe3)F5 → MoF5 + SiMe3⁺ + 2 e⁻, at 7.62 eV. It's the lowest in the other methods too.", "In ωB97M-V the lowest dissociative attachment here is e⁻ + Mo(SiMe3)F5 → MoF5⁻ + SiMe3, at -1.77 eV. It's the lowest in the other methods too."]}, "structures": [{"species": "Mo(SiMe3)F5", "spin": "singlet", "in_ωB97X-D3(BJ)": {"parts": [{"part": "Mo", "count": 1, "Hirshfeld_charge_e": 0.92}, {"part": "SiMe3", "count": 1, "distances_Å": {"Mo–Si": 2.575}, "Hirshfeld_charge_e": 0.21}, {"part": "F", "count": 2, "distances_Å": {"Mo–F": 1.866}, "Hirshfeld_charge_e": -0.22}, {"part": "F", "count": 2, "distances_Å": {"Mo–F": 1.845}, "Hirshfeld_charge_e": -0.24}, {"part": "F", "count": 1, "distances_Å": {"Mo–F": 1.852}, "Hirshfeld_charge_e": -0.2}], "angles_degrees": {"F–Mo–F": [80, 81, 85, 100, 128, 129, 146, 147], "F–Mo–Si": [73, 76, 125, 126]}, "zero_point_energy_eV": 3.392, "atoms_Å": "Mo 0.000 0.000 0.000; C 3.256 -1.317 -0.981; Si 1.488 -1.868 -0.963; C 0.786 -2.084 -2.670; C 1.192 -3.277 0.212; H 3.615 -1.099 0.034; H 3.386 -0.418 -1.600; H 3.873 -2.128 -1.405; H 0.822 -1.136 -3.228; H -0.251 -2.445 -2.644; H 1.402 -2.818 -3.217; H 1.838 -4.122 -0.080; H 1.460 -2.991 1.240; H 0.146 -3.613 0.195; F 1.207 0.903 -1.100; F -1.195 1.013 -0.975; F 1.502 -0.007 1.110; F -0.845 -0.031 1.638; F -1.115 -1.419 -0.418"}}, {"species": "Mo(SiMe3)F5⁺", "spin": "doublet", "⟨S²⟩_in_ωB97M-V": 0.75, "starts_relaxed": {"by the learned potential": 18, "by DFT": 2}, "in_ωB97X-D3(BJ)": {"parts": [{"part": "Mo", "count": 1, "Hirshfeld_charge_e": 1.18, "Hirshfeld_spin": 0.79}, {"part": "SiMe3", "count": 1, "distances_Å": {"Mo–Si": 3.628}, "Hirshfeld_charge_e": 0.5, "Hirshfeld_spin": 0.0}, {"part": "F", "count": 2, "distances_Å": {"Mo–F": 1.776}, "Hirshfeld_charge_e": -0.12, "Hirshfeld_spin": 0.01}, {"part": "F", "count": 2, "distances_Å": {"Mo–F": 1.801}, "Hirshfeld_charge_e": -0.15, "Hirshfeld_spin": 0.09}, {"part": "F", "count": 1, "distances_Å": {"Mo–F": 2.069}, "Hirshfeld_charge_e": -0.14, "Hirshfeld_spin": 0.02}], "angles_degrees": {"F–Mo–F": [85, 94, 96, 112, 115, 130, 179], "F–Mo–Si": [18, 70, 82, 100, 162]}, "zero_point_energy_eV": 3.39, "atoms_Å": "Mo 0.000 0.000 0.000; C 4.335 -1.981 -0.791; Si 2.560 -2.448 -0.782; C 1.721 -2.478 -2.423; C 2.068 -3.775 0.392; H 4.715 -1.814 0.229; H 4.518 -1.077 -1.392; H 4.922 -2.803 -1.235; H 1.910 -1.559 -2.999; H 0.636 -2.642 -2.338; H 2.124 -3.318 -3.013; H 2.496 -4.731 0.047; H 2.457 -3.587 1.404; H 0.976 -3.901 0.443; F 0.503 0.660 -1.570; F -1.570 0.883 0.025; F 1.811 -0.998 -0.050; F 0.478 0.453 1.647; F -0.718 -1.651 -0.075"}}, {"species": "Mo(SiMe3)F5⁻", "spin": "doublet", "⟨S²⟩_in_ωB97M-V": 1.35, "starts_relaxed": {"by the learned potential": 22, "by DFT": 4}, "in_ωB97X-D3(BJ)": {"parts": [{"part": "Mo", "count": 1, "Hirshfeld_charge_e": 0.5, "Hirshfeld_spin": 0.87}, {"part": "SiMe3", "count": 1, "distances_Å": {"Mo–Si": 4.709}, "Hirshfeld_charge_e": 0.08, "Hirshfeld_spin": 0.0}, {"part": "F", "count": 2, "distances_Å": {"Mo–F": 1.899}, "Hirshfeld_charge_e": -0.32, "Hirshfeld_spin": 0.0}, {"part": "F", "count": 1, "distances_Å": {"Mo–F": 1.951}, "Hirshfeld_charge_e": -0.32, "Hirshfeld_spin": 0.06}, {"part": "F", "count": 1, "distances_Å": {"Mo–F": 1.925}, "Hirshfeld_charge_e": -0.37, "Hirshfeld_spin": 0.07}, {"part": "F", "count": 1, "distances_Å": {"Mo–F": 6.301}, "Hirshfeld_charge_e": -0.24, "Hirshfeld_spin": 0.0}], "angles_degrees": {"F–Mo–F": [37, 58, 89, 90, 92, 120, 142, 177, 179], "F–Mo–Si": [4, 33, 61, 116, 147]}, "zero_point_energy_eV": 3.311, "atoms_Å": "Mo 0.000 0.000 0.000; C 2.102 -3.229 1.656; Si 2.130 -4.199 0.072; C 0.455 -4.383 -0.705; C 3.417 -3.580 -1.121; H 3.086 -3.260 2.153; H 1.346 -3.629 2.350; H 1.845 -2.182 1.439; H -0.245 -4.877 -0.012; H 0.511 -4.979 -1.630; H 0.056 -3.385 -0.939; H 3.143 -2.563 -1.438; H 4.413 -3.552 -0.649; H 3.475 -4.229 -2.011; F -0.982 -1.513 0.595; F 1.273 -1.213 -0.846; F -1.279 1.167 0.840; F 1.045 1.456 -0.605; F 2.607 -5.715 0.487"}}], "notes_on_the_results": {"doubts": ["In ωB97M-V, Mo(SiMe3)F5⁻ is a mixture of spins (⟨S²⟩ is 1.35, against 0.75 for a pure doublet), and no energy is corrected for that.", "The run of Mo(SiMe3)F5⁻ with spin–orbit coupling didn't converge in its own spin, so its values lack that shift.", "In ωB97M-V the neutral is 0.23 eV lower at the anion's structure than at its own, so it has a lower form."]}, "run_times": ["ωB97X-D3(BJ) relaxations of a neutral species, with its vibrations, and its single points in four functionals and with spin–orbit coupling, and its ions at that structure, its Hartree–Fock orbitals and its dipole in small fields, in PySCF (19 atoms): 1,257 s on 16 vCPUs (AMD EPYC).", "search over the ions' shapes, conformers and spins, with the learned potential OrbMol-v2, 4 runs (6 to 19 atoms): 24 to 73 s each on 4 vCPUs (AMD EPYC, Intel Xeon).", "ωB97X-D3(BJ) relaxations of a cation, with its vibrations, and its single points in four functionals and with spin–orbit coupling, in PySCF (19 atoms): 1,516 s on 16 vCPUs (AMD EPYC).", "ωB97X-D3(BJ) relaxations of an anion, with its vibrations, and its single points in four functionals and with spin–orbit coupling, in PySCF (19 atoms): 2,972 s on 16 vCPUs (AMD EPYC).", "ωB97X-D3(BJ) relaxations of a neutral species, with its vibrations, and its single points in four functionals and with spin–orbit coupling, and its ions at that structure, its Hartree–Fock orbitals and its dipole in small fields, in PySCF, 3 runs (1 to 13 atoms): 14 to 925 s each on 4 vCPUs (AMD EPYC).", "ωB97X-D3(BJ) relaxations of a cation, with its vibrations, and its single points in four functionals and with spin–orbit coupling, in PySCF, 3 runs (1 to 13 atoms): 10 to 471 s each on 4 vCPUs (AMD EPYC).", "ωB97X-D3(BJ) relaxations of an anion, with its vibrations, and its single points in four functionals and with spin–orbit coupling, in PySCF, 3 runs (1 to 13 atoms): 13 to 2,392 s each on 4 vCPUs (AMD EPYC).", "search over shapes, conformers and spins, with the learned potential OrbMol-v2 (18 atoms): 26 s on 4 vCPUs (Intel Xeon).", "ωB97X-D3(BJ) relaxations of a neutral species, with its vibrations, and its single points in four functionals and with spin–orbit coupling, and its ions at that structure, its Hartree–Fock orbitals and its dipole in small fields, in PySCF (18 atoms): 3,193 s on 8 vCPUs (AMD EPYC).", "ωB97X-D3(BJ) relaxations of a cation, with its vibrations, and its single points in four functionals and with spin–orbit coupling, in PySCF (18 atoms): 1,990 s on 8 vCPUs (AMD EPYC).", "ωB97X-D3(BJ) relaxations of an anion, with its vibrations, and its single points in four functionals and with spin–orbit coupling, in PySCF (18 atoms): 3,151 s on 8 vCPUs (AMD EPYC)."]}